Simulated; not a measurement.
{"formula": "Sr3Ag2Zn9", "space_group": "Immm", "property": "electric field gradients and quadrupole couplings", "method": {"name": "r²SCAN", "program": "dft", "known_error": "In our tests on 74 crystals, 83 quadrupole couplings of various elements lay typically 10% from the measured ones, and within 25% four times in five, though small ones can be far off."}, "notes": ["The gradients are for atoms at rest. Vzz is the tensor's principal value of largest size. A coupling is the size of eQVzz/h, for the isotope's tabulated quadrupole moment Q (Stone, IAEA, INDC(NDS)-0833, 2021). A site's number counts its element's sites in the structure's order."], "caution": "Some of these results are doubtful; see the notes after them.", "structure": {"cell": {"a": 4.511, "b": 9.176, "c": 13.663}, "sites": [["Sr", "2a", 0, 0, 0], ["Sr", "4i", 0, 0, 0.2974], ["Ag", "4h", 0, 0.1985, 0.5], ["Zn", "2d", 0.5, 0, 0.5], ["Zn", "8l", 0, 0.2877, 0.1283], ["Zn", "8l", 0, 0.3522, 0.333]], "relaxed_in": "r²SCAN", "starting_structure": "a calculated one from the Alexandria database"}, "values": {"sites": {"Sr1": {"Vzz_1e21_V_per_m2": 1.62, "asymmetry": 0.45, "isotope": "87Sr", "quadrupole_coupling_size_MHz": 12.0, "highest_NQR_line_MHz": 1.96}, "Sr2": {"Vzz_1e21_V_per_m2": -2.28, "asymmetry": 0.25, "isotope": "87Sr", "quadrupole_coupling_size_MHz": 16.8, "highest_NQR_line_MHz": 2.78}, "Ag": {"Vzz_1e21_V_per_m2": 8.89, "asymmetry": 0.34}, "Zn1": {"Vzz_1e21_V_per_m2": -3.33, "asymmetry": 0.59, "Vzz_axis": "along c", "isotope": "67Zn", "quadrupole_coupling_size_MHz": 9.81, "highest_NQR_line_MHz": 2.78}, "Zn2": {"Vzz_1e21_V_per_m2": 5.16, "asymmetry": 0.29, "Vzz_axis": "at 80° to its shortest bond (to Zn)", "isotope": "67Zn", "quadrupole_coupling_size_MHz": 15.2, "highest_NQR_line_MHz": 4.49}, "Zn3": {"Vzz_1e21_V_per_m2": -3.54, "asymmetry": 0.79, "Vzz_axis": "at 59° to its shortest bond (to Zn)", "isotope": "67Zn", "quadrupole_coupling_size_MHz": 10.5, "highest_NQR_line_MHz": 2.86}}}, "ground_state": {"method": "r²SCAN", "program": "dft", "energy_above_hull_meV_per_atom": 49, "magnetic_order": "none"}, "notes_on_the_results": {"notes": ["At Sr1, Sr2 and Ag, a coarser mesh of k-points may change the gradient by up to a quarter, or by 0.04 × 10²¹ V/m² where it is small."]}, "run_times": {"this_property": ["r²SCAN single point with electric field gradients, 2 runs (14 atoms): 13 s (324 k-points) and 28 s (675 k-points) on 16 vCPUs (AMD EPYC)."]}}